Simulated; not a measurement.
{"formula": "SnV2O6", "space_group": "C2/m", "property": "Mössbauer parameters", "of": {"nucleus": "119Sn"}, "method": {"name": "r²SCAN", "program": "dft", "known_error": "In our tests its isomer shifts missed 27 measured ones by 0.12 mm/s on average, and its splittings were typically a quarter off, and too large for tin(II)."}, "notes": ["The parameters are for atoms at rest. Velocities are for the γ ray of 23.87 keV. The splitting has the sign of eQVzz, for the excited level's tabulated quadrupole moment Q of −132 mb (Stone, IAEA, INDC(NDS)-0833, 2021).", "The hyperfine field rests on the calculated magnetic order, leaves out its orbital and dipolar parts, and isn't given as a value. At Sb in Pd₂MnSb it was 15% too large (Phys. Rev. C 13, OSTI 7362589).", "The isomer shift is against CaSnO₃ or SnO₂, from the density at the nucleus by a straight line that is fitted to the measured shifts of 27 sites. How well it ranks similar crystals hasn't been tested.", "Spin–orbit coupling is left out, which can move the gradients at and beside Sn. In our tests it moved some heavy elements' by next to nothing, and Bi's in Bi₂Se₃ by over half.", "The gradients are those of the magnetic state, whose order, uneven filling of the orbitals or slight distortion can give a site a gradient or an asymmetry that the structure's symmetry forbids.", "The remaining notes are on the crystal's structure and ground state.", "Without a U, r²SCAN can turn an insulating oxide or halide with moments into a metal.", "r²SCAN can give a metal moments that are too large, or that the real one lacks, and can choose the wrong order."], "caution": "The crystal's structure or ground state is in some doubt; see the notes after the results.", "structure": {"cell": {"a": 9.637, "b": 3.471, "c": 6.721, "beta": 116.88}, "sites": [["Sn", "2a", 0, 0, 0], ["V", "4i", 0.1663, 0, 0.6128], ["O", "4i", 0.0211, 0, 0.7076], ["O", "4i", 0.3024, 0, 0.4269], ["O", "4i", 0.3529, 0, 0.8893]], "relaxed_in": "r²SCAN", "starting_structure": "a calculated one from the Alexandria database"}, "values": {"sites": {"Sn": {"isomer_shift_mm_per_s": 0.34, "quadrupole_splitting_mm_per_s": -0.93, "Vzz_1e21_V_per_m2": 11.0, "asymmetry": 0.37, "Vzz_axis": "at 87° to its shortest bond (to O)", "contact_hyperfine_field_T": null}}}, "ground_state": {"method": "r²SCAN", "program": "dft", "energy_above_hull_meV_per_atom": 88, "magnetic_order": "ferromagnetic", "kind_of_order_is_decided_in_this_method": false}, "notes_on_the_results": {"notes": ["At Sn the calculation gives a contact hyperfine field of +79.6 T, counted as positive along the crystal's net spin moment.", "By Löwdin's projections, Sn's valence shell holds 0.89 s and 1.40 p electrons, of which the p orbital along the axis of Vzz holds 0.44 electrons, and the two across it 0.48 each on average. These counts move charge from anions to cations, so they compare only between sites with like neighbours, and to about 0.03 electron. In our tests an imbalance of under 0.2 electron followed the gradient poorly. In a few test crystals an s electron was worth about +3.6 mm/s of shift, and a p electron −0.4.", "The remaining notes are on the crystal's structure and ground state.", "The magnetic order is undecided, since the lowest states are too close to rank with confidence."]}, "run_times": {"this_property": ["r²SCAN single point with electric field gradients, 2 runs (9 atoms, spin-polarised): 74 s (1,944 k-points) and 1.9 min (4,200 k-points) on 16 vCPUs (AMD EPYC).", "r²SCAN single point (9 atoms, 864 k-points, spin-polarised): 41 s on 16 vCPUs (AMD EPYC).", "Together these used 61 vCPU-minutes."]}}